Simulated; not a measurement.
{"formula": "Ti4InC2Se", "space_group": "P-6m2", "property": "plasma frequency and Fermi velocity", "method": {"name": "r²SCAN", "program": "The DFT code and BoltzTraP2 26.3.1", "known_error": "In our tests on 28 metals, its plasma frequencies missed the measured ones by 13% in the median and were mostly too high, most of all in the magnets Fe and FeSn, at 1.7 and 2.6 times the measured."}, "notes": ["BoltzTraP2 interpolated the bands from 966 irreducible k-points. The sums over the Fermi surface are at 300 K, without spin–orbit coupling. The plasma frequency is Drude's, unscreened. All electrons are taken to have one mean free path λ, which isn't calculated. Correlations that make electrons heavier are left out."], "structure": {"cell": {"a": 3.197, "c": 12.878}, "sites": [["Ti", "2g", 0, 0, 0.3576], ["Ti", "2h", "1/3", "2/3", 0.1867], ["In", "1a", 0, 0, 0], ["C", "2i", "2/3", "1/3", 0.2701], ["Se", "1d", "1/3", "2/3", 0.5]], "relaxed_in": "r²SCAN", "starting_structure": "a calculated one from the Open Quantum Materials Database"}, "values": {"plasma_frequency_eV": 2.89, "rms_fermi_velocity_1e5_m_per_s": 4.24, "resistivity_times_mean_free_path_1e-16_ohm_m2": 25.5, "lowest_plasma_frequency_eV": 2.1, "highest_plasma_frequency_eV": 3.21, "resistivity_times_mean_free_path_along_best_axis_1e-16_ohm_m2": 20.2, "resistivity_times_mean_free_path_along_worst_axis_1e-16_ohm_m2": 53.8}, "ground_state": {"method": "r²SCAN", "program": "dft", "energy_above_hull_meV_per_atom": 9, "magnetic_order": "none"}, "notes_on_the_results": {"notes": ["The plasma frequency is 3.21 eV in the ab plane and 2.10 along c, with a root mean square of 2.89. On their own k-mesh, these sums have 0.25 states per eV and atom at the Fermi level.", "The resistivity times λ is 20.2 × 10⁻¹⁶ Ω m² in the ab plane and 53.8 along c, with a harmonic mean of 25.5."]}, "run_times": {"this_property": ["r²SCAN single point with band energies, 2 runs (8 atoms, 432 k-points): 22 s (bands at 81 k-points) and 29 s (bands at 144 k-points) on 4 vCPUs (AMD EPYC).", "r²SCAN single point with band energies, 5 runs (8 atoms, 432 k-points): from 13 s (bands at 320 k-points) to 19 s (bands at 966 k-points) on 16 vCPUs (AMD EPYC), summing to 77 s.", "BoltzTraP2, band interpolation and Boltzmann transport, 4 runs (8 atoms, 5 bands): from 4 s (81 irreducible k-points) to 8 s (966 irreducible k-points) on 4 vCPUs (AMD EPYC), summing to 20 s.", "Together these used 25 vCPU-minutes."]}}